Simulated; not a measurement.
{"formula": "W2Mn3Co", "space_group": "R-3m", "property": "electric field gradients and quadrupole couplings", "method": {"name": "r²SCAN", "program": "dft", "known_error": "In our tests on 74 crystals, none a known magnet or with a U, 83 quadrupole couplings lay typically 10% from the measured ones, but small ones can be far off, and in four salts with nearly degenerate d orbitals Fe's Mössbauer splittings were mostly 1.6 to 3 times too large."}, "notes": ["The gradients are for atoms at rest. Vzz is the tensor's principal value of largest size. A coupling is the size of eQVzz/h, for the isotope's tabulated quadrupole moment Q (Stone, IAEA, INDC(NDS)-0833, 2021).", "Spin–orbit coupling is left out, which can move the gradients at and beside W. In our tests it moved some heavy elements' by next to nothing, and Bi's in Bi₂Se₃ by over half.", "We haven't compared a gradient at W with measurement, so the known error doesn't cover it.", "The remaining notes are on the crystal's structure and ground state.", "r²SCAN puts the magnetic metals Cr, Fe and Co too low in energy beside many of their compounds, so one that has been made can seem unstable, most of all where that element is among its competing phases.", "r²SCAN can give a metal moments that are too large, or that the real one lacks, and can choose the wrong order."], "caution": "Some of these results are doubtful; see the notes after them.", "structure": {"cell": {"a": 4.754, "c": 11.72}, "sites": [["W", "6c", 0, 0, 0.3745], ["Mn", "9d", 0.5, 0, 0.5], ["Co", "3a", 0, 0, 0]], "relaxed_in": "r²SCAN", "starting_structure": "a calculated one from the Alexandria database"}, "values": {"sites": {"W": {"Vzz_1e21_V_per_m2": -6.85, "asymmetry": 0.6}, "Mn": {"Vzz_1e21_V_per_m2": -2.54, "asymmetry": 0.58, "isotope": "55Mn", "quadrupole_coupling_size_MHz": 20.3, "highest_NQR_line_MHz": 5.76}, "Co": {"Vzz_1e21_V_per_m2": -0.96, "asymmetry": 0.16, "Vzz_axis": "at right angles to c", "isotope": "59Co", "quadrupole_coupling_size_MHz": 9.77, "highest_NQR_line_MHz": 2.09}}}, "ground_state": {"method": "r²SCAN", "program": "dft", "energy_above_hull_meV_per_atom": 211, "magnetic_order": "ferrimagnetic"}, "notes_on_the_results": {"notes": ["By Löwdin's projections, Co's d orbitals hold 7.82 electrons, and dxy + dx²−y² − (dxz + dyz)/2 − dz² is −0.05, with z along the axis of Vzz. These counts move charge from anions to cations, so they compare only between sites with like neighbours, and to about 0.03 electron. A positive imbalance makes Vzz more positive, but uneven p orbitals, which aren't counted, often outweigh it.", "At W and Mn, a coarser mesh of k-points may change the gradient by up to a quarter, or by 0.04 × 10²¹ V/m² where it is small.", "The gradients are those of the magnetic state, whose order, uneven filling of the orbitals or slight distortion can give a site a gradient or an asymmetry that the structure's symmetry forbids. Where it makes a site's atoms differ, the largest is given. Vzz runs from −2.54 to +0.79 at Mn. An NQR line leaves out the hyperfine field of that order, which would split it.", "The remaining notes are on the crystal's structure and ground state.", "A non-collinear magnetic order, of which none was calculated, is likely to be lower.", "In its magnetic order, a distortion strains the crystal by up to 0.9% and shifts atoms by up to 0.01 Å, which is averaged out in the structure that is given."]}, "run_times": {"this_property": ["r²SCAN single point with electric field gradients, 2 runs (6 atoms, spin-polarised): 1.7 min (17×17×17 k-mesh) and 1.7 min (2,366 k-points) on 16 vCPUs (AMD EPYC).", "r²SCAN single point (6 atoms, 1,152 k-points, spin-polarised): 53 s on 16 vCPUs (AMD EPYC).", "Together these used 67 vCPU-minutes."]}}